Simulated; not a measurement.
{"formula": "Mn2Fe(PO4)3", "space_group": "C2/c", "property": "band gap", "method": {"name": "HSE06, without phonons or spin–orbit coupling", "program": "dft", "known_error": "In our tests on 44 magnetic insulators of 3d metals, HSE06 missed the measured gap, mostly an edge of absorption, by 0.7 eV on average, and was usually too wide."}, "notes": ["Coordinates of k are in the reciprocal axes of the conventional cell.", "The remaining notes are on the crystal's structure and ground state.", "r²SCAN+U can choose the wrong magnetic order, or give one to a crystal that really has none.", "With a U, an order of the d orbitals can distort a crystal far more than it really does."], "caution": "The crystal's structure or ground state is in some doubt; see the notes after the results.", "structure": {"cell": {"a": 14.088, "b": 8.511, "c": 8.644, "beta": 124.43}, "sites": [["Mn", "8f", 0.1054, 0.2452, 0.1446], ["Fe", "4c", 0.25, 0.25, 0], ["P", "4e", 0, 0.5367, 0.25], ["P", "8f", 0.1509, 0.1001, 0.5502], ["O", "8f", 0.0365, 0.145, 0.5158], ["O", "8f", 0.0468, 0.4357, 0.1632], ["O", "8f", 0.1001, 0.3543, 0.8938], ["O", "8f", 0.1658, 0.1481, 0.3992], ["O", "8f", 0.1707, 0.0835, 0.0675], ["O", "8f", 0.24, 0.1677, 0.7512]], "relaxed_in": "r²SCAN+U (U = 1.7 eV on Mn and 2.5 eV on Fe)", "starting_structure": "a calculated one from the Alexandria database"}, "values": {"band_gap_eV": 2.09, "gap_type": "direct", "valence_top_at": "zone-boundary point k = (1, 0, 0)", "conduction_bottom_at": "zone-boundary point k = (1, 0, 0)", "least_direct_gap_eV": 2.09, "sizes_of_the_largest_moments_within_atomic_spheres_μB": {"Fe": 4.08, "Mn": 3.27}}, "ground_state": {"method": "r²SCAN+U", "program": "dft", "energy_above_hull_meV_per_atom": 76, "band_gap_eV": 0.9, "magnetic_order": "ferrimagnetic", "kind_of_order_is_decided_in_this_method": false}, "notes_on_the_results": {"notes": ["Both edges belong to the majority spin.", "The conduction bands are as low at Γ, to within 0.01 eV.", "The remaining notes are on the crystal's structure and ground state.", "The crystal's relaxation began in space group R-3c with 36 atoms in the primitive cell, and didn't keep that symmetry.", "Another structure of this formula, one from the Materials Project in space group Pm, lies 63 meV per atom below the crystal.", "The magnetic order is undecided, since the lowest states are too close to rank with confidence.", "The gap depends on the order: in r²SCAN+U and on the same k-points, another state, with opposed spins and no net moment, has a gap that is 0.19 eV wider."]}, "run_times": {"this_property": ["HSE06 single point with band energies (36 atoms, 16 k-points, bands at 3 k-points, spin-polarised): 2.0 min on 16 vCPUs (Intel Xeon)."]}}